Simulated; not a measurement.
{"formula": "GeSi", "crystal": "ordered SiGe", "space_group": "F-43m", "property": "how much a point defect lowers the lattice thermal conductivity", "of": {"defect": "N between the atoms", "charge": -1, "unpaired_electrons": 0, "masses_amu": {"N": 14.0}, "1e20_per_cm3_as_percent_of_the_atoms": 0.21}, "series": ["Defects between the atoms in ordered SiGe, at a charge of −1, as scatterers of heat", "N between the atoms in ordered SiGe, at each charge, as a scatterer of heat", "N between the atoms in different crystals, at a charge of −1, as a scatterer of heat"], "method": {"programs": "VASP 6.6.1 for the forces, phono3py 4.13 for three-phonon scattering and the Boltzmann equation, FourPhonon 1.3 for four-phonon scattering, and our own scripts for the sum over the three lowest branches, isotope scattering (by Tamura's formula), relaxations, force constants and T-matrix", "steps": ["The defect's spin and starting structure were taken from a separate search of ours in VASP, among several structures. By that search's energies in r²SCAN, set against HSE06's band edges, this is its stable charge for Fermi levels from 0.64 to 1.09 eV above the valence-band top, in a gap of 1.09 eV.", "It was relaxed in r²SCAN in supercells of 64 and 216 sites, and from r²SCAN's structure in HSE06 and in PBEsol in 64, each at that method's own lattice constants, in a uniform background charge. Since one k-point can distort a defect in the small supercell, r²SCAN relaxed it there with 4 symmetric ones, and the force that one alone then leaves was taken out of the other two methods' relaxations. Its distances and stretching constants are given for the large supercell in r²SCAN, and for the small one in the other two.", "In each of those, force constants were calculated for the guest and its first neighbours, and for any far-moved or spin-bearing atoms and their neighbours, by moves of ±0.02 Å, with symmetry used for equivalent atoms. In r²SCAN's small supercell that was done for the nearest 16 atoms, out to about the second neighbours, and every method takes the outer ones' part from there. HSE06 and PBEsol take the change from the small supercell to the large one from r²SCAN. Further out, to about 11 Å, the change in the force constants comes from the defect's strain and the pure crystal's third-order constants.", "Each phonon's rate of scattering is the T-matrix's, which holds to all orders for one defect in an endless crystal (after Mingo and others, 2010). It's averaged over the defect's orientations, multiplied by the concentration, and added to the phonon's other rates. A rate that is given for a frequency is a weighted mean over the phonons within about 12% of it, each scaled to it as the fourth power (or within about 20% and as the square, for the pure crystal's). So near a sharp resonance it can be far from the rate at that very frequency. Mass and bonds interfere, so their separate parts don't add up to the whole. A resonance here is a frequency at which one scattering channel's phase shift rises through an odd multiple of π/2, where that channel scatters as strongly as it can. It may be sharp or very broad, and is counted only if the shift goes on by at least 0.1π before it falls back. The shifts are found with the crystal's spectrum smoothed over about 0.2% of its highest frequency, so a resonance that needs a sharper feature of that spectrum, such as a flat band's edge, isn't counted. In 200 tests on coarser grids of frequencies and wavevectors, 96% gave the same result within 3%. In the others the lowest resonance moved by up to 60%, or was found on only one grid.", "The pure crystal was relaxed in each method, at 0 K and with no thermal expansion. HSE06's was relaxed in r²SCAN with the hybrid's change in the forces and stress added, as found in a supercell of 64 atoms.", "Its harmonic force constants come from moving each atom by ±0.02 Å, in r²SCAN in a supercell of 216 atoms. HSE06's and PBEsol's are those, plus the method's own difference from r²SCAN in 64 atoms. Each supercell has one k-point, away from Γ, and a cutoff of 420 eV. The host's Ge has its d shell in the PAW core. The dipoles' long-range part has VASP's Born charges in PBEsol, and the electronic permittivity in r²SCAN from our DFT code.", "Its third- and fourth-order constants were fitted to the forces in small, randomly shaken supercells, in r²SCAN and in PBEsol. HSE06 has no fit of its own. It takes r²SCAN's, with the third order multiplied by 1.01, the ratio of the two methods' cubic forces in one shaken supercell.", "The conductivity is the lattice's alone, with three-phonon, four-phonon and natural isotope scattering, and is a mean over directions unless one is named. Relaxation times were summed over a mesh of 29,791 wavevectors, except in the three lowest branches, which our own script summed over 6,000 distinct ones that crowd towards Γ. There the three- and four-phonon rates are interpolated, with the three-phonon ones near Γ calculated on meshes two and four times as fine. For longer waves than were calculated, both are taken to fall as the square of the frequency. What the full solution of the Boltzmann equation adds to the relaxation times' result was taken from a mesh of 9,261 wavevectors, and the tunnelling between branches was added."], "known_error": "This method missed our pass mark against measurements at 300 K. For 11 impurities that give few free carriers, r²SCAN's added thermal resistivity is typically off by a factor of 1.6, either way, where the mark was 1.5. The worst three are off by 2.5 to 3, and the conductivity itself typically by 22%. Of 21 pairs of their samples that differ clearly, 15 are in the right order. A twelfth impurity gave no result. No interstitial is in that check. It's much worse for dopants that give free carriers. For five in Si, 3C-SiC and GaN, the measured added resistivity is typically four times r²SCAN's, and can be far more, probably because the carriers' own scattering is left out. So these values aren't those of a crystal with that many free carriers. The change in the force constants is cut off beyond the nearest atoms, in every method alike. Against r²SCAN's own forces for a frozen sound wave, on ten dopants, that put the bonds' part of the scattering off by about 10% in the middle of the acoustic band, and by a typical factor of 1.5 (2.7 at worst) at the lowest frequencies tested, either way. Against published calculations of 12 defects, r²SCAN's added resistivity is within 40% for nine. For three shallow dopants it's about two to four times smaller than theirs, which we haven't explained."}, "results": {"r²SCAN": {"mean_conductivity_at_300_K_without_free_carriers_W_per_m_K": {"pure": 128, "1e17 per cm³": 127, "1e18 per cm³": 124, "1e19 per cm³": 102, "1e20 per cm³": 53.4, "1e21 per cm³": 21.1}, "defects_per_cm3_that_lower_it_by": {"a tenth": 4e+18, "half": 6.1e+19}, "with_1e20_defects_per_cm3": {"fall_at_300_K_percent": 58, "added_thermal_resistivity_at_300_K_m_K_per_kW": 11, "conductivity_at_300_K_with_part_of_the_scattering_W_per_m_K": {"the change of the bonds alone, as if the guest had no mass": 55.2}, "other_conductivities_W_per_m_K": {"at 200 K": {"pure": 194, "with_defects": 75.7}, "at 400 K": {"pure": 95.0, "with_defects": 43.0}, "at 600 K": {"pure": 61.1, "with_defects": 32.0}, "with boundaries that limit free paths to 20 nm, at 300 K": {"pure": 10.5, "with_defects": 7.79}, "with boundaries that limit free paths to 100 nm, at 300 K": {"pure": 29.5, "with_defects": 15.9}, "with boundaries that limit free paths to 1000 nm, at 300 K": {"pure": 73.1, "with_defects": 29.0}}, "below_which_half_of_the_heat_is_carried_by_relaxation_times_at_300_K": {"frequency_THz": {"pure": 2.1}, "free_path_nm": {"pure": 780}}, "mean_scattering_rates_of_phonons_at_300_K_per_ns": {"0.5 THz": {"by_the_defects": 0.019, "by_their_bonds_alone": 0.019, "in_the_pure_crystal": 0.74}, "1 THz": {"by_the_defects": 0.36, "by_their_bonds_alone": 0.34, "in_the_pure_crystal": 1.9}, "1.5 THz": {"by_the_defects": 2.7, "by_their_bonds_alone": 2.4, "in_the_pure_crystal": 2.6}, "2 THz": {"by_the_defects": 23, "by_their_bonds_alone": 18, "in_the_pure_crystal": 4.0}, "3 THz": {"by_the_defects": 74, "by_their_bonds_alone": 68, "in_the_pure_crystal": 22}, "4 THz": {"by_the_defects": 55, "by_their_bonds_alone": 55, "in_the_pure_crystal": 33}}}, "lowest_resonance": "none up to 4.8 THz, below which over 90% of the pure crystal's heat is carried", "the_guest's_neighbours": [{"to": "1 Si", "distance_Å": 1.7, "stretching_constant_eV_per_Å2": 21.1}, {"to": "1 Si", "distance_Å": 1.79, "stretching_constant_eV_per_Å2": 10.7}, {"to": "1 Ge", "distance_Å": 1.92, "stretching_constant_eV_per_Å2": 12.7}, {"to": "2 Ge", "distance_Å": 3.18, "stretching_constant_eV_per_Å2": 0.9}], "principal_stiffnesses_against_moving_that_atom_alone_eV_per_Å2": {"N": [2.4, 12.6, 38.8]}}, "HSE06": {"mean_conductivity_at_300_K_without_free_carriers_W_per_m_K": {"pure": 133, "1e17 per cm³": 133, "1e18 per cm³": 128, "1e19 per cm³": 103, "1e20 per cm³": 52.3, "1e21 per cm³": 20.6}, "defects_per_cm3_that_lower_it_by": {"a tenth": 3.1e+18, "half": 5.1e+19}, "with_1e20_defects_per_cm3": {"fall_at_300_K_percent": 61, "added_thermal_resistivity_at_300_K_m_K_per_kW": 12, "conductivity_at_300_K_with_part_of_the_scattering_W_per_m_K": {"the change of the bonds alone, as if the guest had no mass": 53.9}, "other_conductivities_W_per_m_K": {"at 200 K": {"pure": 203, "with_defects": 74.2}, "at 400 K": {"pure": 99.5, "with_defects": 42.2}, "at 600 K": {"pure": 64.4, "with_defects": 31.7}, "with boundaries that limit free paths to 20 nm, at 300 K": {"pure": 10.7, "with_defects": 7.91}, "with boundaries that limit free paths to 100 nm, at 300 K": {"pure": 30.5, "with_defects": 16.0}, "with boundaries that limit free paths to 1000 nm, at 300 K": {"pure": 75.5, "with_defects": 27.9}}, "below_which_half_of_the_heat_is_carried_by_relaxation_times_at_300_K": {"frequency_THz": {"pure": 2.2}, "free_path_nm": {"pure": 810}}, "mean_scattering_rates_of_phonons_at_300_K_per_ns": {"0.5 THz": {"by_the_defects": 0.026, "by_their_bonds_alone": 0.025, "in_the_pure_crystal": 0.68}, "1 THz": {"by_the_defects": 0.49, "by_their_bonds_alone": 0.46, "in_the_pure_crystal": 1.9}, "1.5 THz": {"by_the_defects": 3.9, "by_their_bonds_alone": 3.5, "in_the_pure_crystal": 2.6}, "2 THz": {"by_the_defects": 34, "by_their_bonds_alone": 27, "in_the_pure_crystal": 3.8}, "3 THz": {"by_the_defects": 76, "by_their_bonds_alone": 70, "in_the_pure_crystal": 22}, "4 THz": {"by_the_defects": 57, "by_their_bonds_alone": 57, "in_the_pure_crystal": 30}}}, "lowest_resonance": "none up to 4.9 THz, below which over 90% of the pure crystal's heat is carried", "the_guest's_neighbours": [{"to": "1 Si", "distance_Å": 1.69, "stretching_constant_eV_per_Å2": 21.7}, {"to": "1 Si", "distance_Å": 1.78, "stretching_constant_eV_per_Å2": 11.9}, {"to": "1 Ge", "distance_Å": 1.91, "stretching_constant_eV_per_Å2": 13.6}, {"to": "2 Ge", "distance_Å": 3.19, "stretching_constant_eV_per_Å2": 0.8}], "principal_stiffnesses_against_moving_that_atom_alone_eV_per_Å2": {"N": [2.6, 13.1, 39.7]}}, "PBEsol": {"mean_conductivity_at_300_K_without_free_carriers_W_per_m_K": {"pure": 107, "1e17 per cm³": 107, "1e18 per cm³": 101, "1e19 per cm³": 78.3, "1e20 per cm³": 40.0, "1e21 per cm³": 15.8}, "defects_per_cm3_that_lower_it_by": {"a tenth": 2.1e+18, "half": 4.3e+19}, "with_1e20_defects_per_cm3": {"fall_at_300_K_percent": 63, "added_thermal_resistivity_at_300_K_m_K_per_kW": 16, "conductivity_at_300_K_with_part_of_the_scattering_W_per_m_K": {"the change of the bonds alone, as if the guest had no mass": 40.9}, "other_conductivities_W_per_m_K": {"at 200 K": {"pure": 168, "with_defects": 56.3}, "at 400 K": {"pure": 77.5, "with_defects": 32.1}, "at 600 K": {"pure": 48.1, "with_defects": 23.7}, "with boundaries that limit free paths to 20 nm, at 300 K": {"pure": 9.7, "with_defects": 6.97}, "with boundaries that limit free paths to 100 nm, at 300 K": {"pure": 26.1, "with_defects": 13.3}, "with boundaries that limit free paths to 1000 nm, at 300 K": {"pure": 61.0, "with_defects": 21.7}}, "below_which_half_of_the_heat_is_carried_by_relaxation_times_at_300_K": {"frequency_THz": {"pure": 1.9}, "free_path_nm": {"pure": 840}}, "mean_scattering_rates_of_phonons_at_300_K_per_ns": {"0.5 THz": {"by_the_defects": 0.05, "by_their_bonds_alone": 0.049, "in_the_pure_crystal": 0.9}, "1 THz": {"by_the_defects": 1.1, "by_their_bonds_alone": 1.1, "in_the_pure_crystal": 2.1}, "1.5 THz": {"by_the_defects": 16, "by_their_bonds_alone": 13, "in_the_pure_crystal": 2.7}, "2 THz": {"by_the_defects": 120, "by_their_bonds_alone": 110, "in_the_pure_crystal": 7.5}, "3 THz": {"by_the_defects": 73, "by_their_bonds_alone": 71, "in_the_pure_crystal": 34}, "4 THz": {"by_the_defects": 61, "by_their_bonds_alone": 61, "in_the_pure_crystal": 35}}}, "lowest_resonance": {"frequency_THz": 1.9}, "the_guest's_neighbours": [{"to": "1 Si", "distance_Å": 1.7, "stretching_constant_eV_per_Å2": 20.5}, {"to": "1 Si", "distance_Å": 1.78, "stretching_constant_eV_per_Å2": 12.7}, {"to": "1 Ge", "distance_Å": 1.94, "stretching_constant_eV_per_Å2": 11.5}], "principal_stiffnesses_against_moving_that_atom_alone_eV_per_Å2": {"N": [1.9, 11.4, 37.4]}}}, "agreement": "At 300 K, 1e20 of these defects per cm³ lower the mean conductivity by 58% in r²SCAN, 61% in HSE06 and 63% in PBEsol. So the methods roughly agree on the added resistivity, whose largest value is 1.44 times the smallest. The lowest resonance is at 1.9 THz in PBEsol, but r²SCAN and HSE06 have none in the range that was searched.", "structure": {"host": {"cell_in_Å": {"r²SCAN": {"a": 5.553}, "HSE06": {"a": 5.546}, "PBEsol": {"a": 5.56}}, "sites_in_r²SCAN": [["Ge", "4a", 0.0, 0.0, 0.0], ["Si", "4c", 0.25, 0.25, 0.25]], "starting_structure": "a calculated one from the Materials Project"}, "the_guest's_place_in_r²SCAN_as_fractions_of_the_cell": [0.526, 0.278, 0.974], "nearby_atoms_in_r²SCAN_in_Å_from_the_guest_with_x_along_a_and_y_in_the_plane_of_a_and_b": [["N", 0.0, 0.0, 0.0], ["Si", 1.16, -0.43, -1.16], ["Si", -1.26, -0.22, 1.26], ["Ge", -0.43, 1.82, 0.43], ["Ge", 2.72, -1.65, 0.14], ["Ge", -0.14, -1.65, -2.72], ["Ge", -2.89, -1.54, 0.12], ["Ge", -0.12, -1.54, 2.89], ["Si", 1.33, 2.81, 1.6], ["Si", -1.6, 2.81, -1.33], ["Si", 1.28, -2.97, 1.55], ["Si", -1.55, -2.97, -1.28], ["Ge", 2.49, 1.19, -2.49], ["Ge", 2.62, 1.24, 2.89], ["Ge", -2.9, 1.24, -2.62], ["Ge", -2.84, 1.06, 2.84], ["Si", 4.01, -0.17, 1.51], ["Si", -1.52, -0.17, -4.01]]}, "notes": {"on all the methods": ["These values are for this defect alone, spread at random, with no clusters or precipitates. The higher concentrations may be far more than the crystal can dissolve.", "A charged defect comes with free carriers or with other defects that balance its charge, and their own scattering is left out, as is any heat that carriers conduct. For a shallow dopant, the free carriers can scatter more than the dopant does.", "Spin–orbit coupling is left out.", "In r²SCAN, the added resistivity at 1e20 per cm³ changes by 1.3% without the finest mesh of wavevectors, by relaxation times, and by 2.6% if the second neighbours' own force constants come from the strain alone.", "In the small supercell, one k-point leaves a force of up to 0.28 eV/Å in r²SCAN on the structure that was relaxed with several. So the defect feels its periodic images strongly there, and the other methods' differences from r²SCAN are less sure.", "The real material's atoms are disordered, which scatters phonons strongly. This ordered model conducts much better, so a defect lowers its conductivity by a larger share.", "The pure crystal's own force constants and scattering rates were calculated once beforehand, in 105 core-hours, which the runs below leave out.", "VASP prints its BRMIX warning once in a charged cell's first, rough run, since that starts from neutral atoms' density. That one is harmless."]}, "run_times": ["r²SCAN relaxation in VASP, 2 runs (65 to 217 atoms): 414 to 1,027 s each on 32 vCPUs (AMD EPYC, Intel Xeon).", "r²SCAN relaxation in VASP (65 atoms): 56 s on 16 vCPUs (Intel Xeon).", "r²SCAN force constants in VASP (65 atoms): 2,321 s on 16 vCPUs (Intel Xeon).", "the change in the force constants, and the supercell's stability, 4 runs: 1 to 3 s each on 4 vCPUs (AMD EPYC, Intel Xeon).", "r²SCAN force constants in VASP, 8 runs (217 atoms): 1,119 to 1,947 s each on 32 vCPUs (AMD EPYC, Intel Xeon).", "the T-matrix, and the Boltzmann equation in phono3py, 3 runs: 372 to 423 s each on 16 vCPUs (AMD EPYC).", "the scattering's phase shifts, for any resonances, 3 runs: 57 to 76 s each on 16 vCPUs (AMD EPYC, Intel Xeon).", "HSE06 relaxation in VASP (65 atoms): 491 s on 16 vCPUs (Intel Xeon).", "HSE06 force constants in VASP, 2 runs (65 atoms): 2,279 to 2,868 s each on 16 vCPUs (AMD EPYC, Intel Xeon).", "PBEsol relaxation in VASP (65 atoms): 89 s on 16 vCPUs (AMD EPYC).", "PBEsol force constants in VASP (65 atoms): 776 s on 16 vCPUs (AMD EPYC)."]}